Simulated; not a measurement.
{"formula": "CaO2", "space_group": "Cmcm", "property": "orbital make-up of the electronic states", "method": {"name": "r²SCAN, with Löwdin's projections of the states", "program": "our DFT code", "known_error": "In our tests on 61 crystals, our DFT code and VASP agreed within 0.05 eV on a centre and 1 point on a share nine times in ten, but another choice of orbitals often changes a share by 10 to 60% of itself, and typically moves a centre by 0.1 eV, or by 0.3 for an early metal's d and 0.7 for a metal's p."}, "notes": ["Our DFT code projects the states on free atoms' orbitals, made orthogonal by Löwdin's method, and our own script averages over energy, so counts and shares are approximate.", "A shell's centre is the mean energy of the middle 80% of its filled states, over all its element's atoms, and its marks are the means around their 10% and 90% points. Its count includes its share of the bonds, so a formally empty shell has one too.", "What a shell has below the lowest energy that is counted, as in the 2s bands of N, O and F, is left out, so its count can be short.", "Energies are from the valence-band top, and states are counted down to −12 eV. A shell may have gaps between its marks, so its centre is a mean and needn't be a level. Weight in a distant band can pull a mark far out, and the centre too.", "The shares of the highest filled and the lowest empty state are means over any states that are degenerate with them. Those within 0.3 eV can differ, since a flatter band nearby can outweigh that state.", "The rest of the states lies in shells that aren't named, such as most elements' outer s, or in no orbital, as between the atoms. Most metals' empty p shells aren't projected on, so their neighbours' counts and shares take in part of that weight.", "The empty d shell of Ca is projected on for the shares, and not for the counts.", "The d shell of Ca is wide enough to take in part of the neighbours' states, so its weight in the filled states can be too high.", "The remaining notes are on the crystal's structure and ground state.", "The gap in r²SCAN is typically 20 to 30% too narrow, by our tests."], "structure": {"cell": {"a": 4.482, "b": 8.211, "c": 4.558}, "sites": [["Ca", "4c", 0, 0.1474, 0.25], ["O", "8g", 0.1673, 0.8715, 0.25]], "relaxed_in": "r²SCAN", "starting_structure": "a guess, made by putting other elements into another crystal's structure, and relaxing or resizing it with learned potentials"}, "values": {"filled_shells": {"O 2p": {"electrons_per_atom": 4.7, "centre_eV": -3.27, "lower_mark_eV": -5.6, "upper_mark_eV": -0.5}}, "shares_within_0.3_eV_of_the_valence_band_top_percent": {"O 2p": 96, "Ca 3d": 3, "the rest": 1}, "shares_within_0.3_eV_of_the_conduction_band_bottom_percent": {"O 2p": 58, "Ca 3d": 16, "the rest": 26}, "shares_of_the_highest_filled_state_percent": {"O 2p": 99, "the rest": 1}, "shares_of_the_lowest_empty_state_percent": {"O 2p": 56, "Ca 3d": 17, "the rest": 27}}, "ground_state": {"method": "r²SCAN", "program": "our DFT code", "energy_above_hull_meV_per_atom": 68, "magnetic_order": "none"}, "notes_on_the_results": {"notes": ["The remaining notes are on the crystal's structure and ground state.", "The crystal lies 68 meV per atom above another structure of this formula, one from OQMD in space group C2/c."]}, "run_times": {"this_property": ["Our DFT code, r²SCAN single point with density of states, 2 runs (6 atoms, 294 k-points, 2,352-point k-mesh for the density of states): 7 to 8 s each on 16 vCPUs (AMD EPYC).", "Of these, the runs added for the analysis of the shells (methods run: r²SCAN) used 1.9 vCPU-minutes.", "Of these, the runs added for the analysis of the band edges (methods run: r²SCAN) used 2.1 vCPU-minutes.", "A calculation may also rest on runs that weren't added for it."]}}